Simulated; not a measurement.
{"material": "amorphous Al₆₂Si₃₈ oxide", "family": "silicate glasses and oxynitrides", "design": {"base": "Al", "second": "Si", "second_percent": 38, "third": null, "third_percent": 0, "fourth": null, "fourth_percent": 0, "nitrogen": 0}, "nominal_atomic_percent": {"Al": 23.05, "O": 62.83, "Si": 14.13}, "method": "One cell of this glass, which learned potentials quenched from the melt and DFT then relaxed. One cell's values scatter about the glass's. Springs kept the hot anions from pairing. So fast a quench leaves more disorder than a real glass has, and the composition may really crystallise or unmix. VASP then calculated the cells in r²SCAN+rVV10 at one k-point, without spin. A cell counts as relaxed if no force is over 0.15 eV/Å. A learned potential proposes how the ions follow a strain or a field, and directions in which it slides are pinned. That can leave one cell's modulus a fifth too high. The moduli are Voigt's averages, an upper bound. Neighbours are counted within 1.32 times the cation's usual distance to its three nearest anions, and their means are over the cations. The mean bond length averages each kind of bond's median. The formation energy is from the elements' crystals and molecules, whose runs had their own cutoff and k-meshes, with no correction. The electrons' responses are plain r²SCAN's. The spectrum is of independent electrons on a finer mesh, with the empty bands raised by HSE06's shift. Tauc's line is fitted where α is 30,000 to 200,000 per cm, and no gap is given where it ends well below the cells' lowest transitions. The index is at 633 nm, from ε∞ in a finite field, with that spectrum's dispersion.", "check_against_measurements": {"summary": "Against measurements on dense films and bulk glasses of oxides and oxynitrides, this method's mean error, and its root-mean-square error in a change, were: density 1% low and 5% (45 cases); Young's modulus 18% low and 21% (29 cases); index 1% high and 3% (34 cases); dielectric constant κ 3% low and 37% (76 cases); Tauc gap 13% low and 23% (31 cases, and 1 with no value). Over amorphous materials of all sorts, they were 1% high and 2% for 50 bond lengths, and 1% high and 13% for 53 coordination numbers. No formation energy or thermal conductivity was compared.", "properties": {"density": {"bar": "met", "least_change_taken_as_resolved": "12%"}, "Young's modulus": {"bar": "missed, with an error in a change of 21% (23% among films), against a bar of 11% and 64% for predicting no change", "least_change_taken_as_resolved": "26%"}, "refractive index": {"bar": "missed, with an error in a change of 4.1% among films, against a bar of 3.5% and 19% for predicting no change", "least_change_taken_as_resolved": "7%"}, "dielectric constant κ": {"bar": "missed, with an error in a change of 37% (45% among films), against a bar of 15% and 90% for predicting no change", "least_change_taken_as_resolved": "45%"}, "Tauc gap": {"bar": "missed, with an error in a change of 23%, against a bar of 9% and 39% for predicting no change", "least_change_taken_as_resolved": "26%"}, "mean bond length": {"bar": "missed, with an error in a change of 2.7% among films, against a bar of 2% and 22% for predicting no change", "least_change_taken_as_resolved": "4%"}, "mean coordination number": {"bar": "missed, with an error in a change of 13% (15% among films), against a bar of 10% and 69% for predicting no change", "least_change_taken_as_resolved": "17%"}}}, "atoms_in_the_cell": {"Al": 22, "O": 61, "Si": 14}, "density_g_per_cm3": 2.815, "youngs_modulus_gpa": 122.318, "mean_coordination": 4.389, "mean_bond_length_angstrom": 1.743, "formation_energy_ev_per_atom": -3.078, "static_dielectric_constant": 6.991, "refractive_index": 1.599, "tauc_gap_ev": 6.187, "bulk_modulus_gpa": 76.302, "shear_modulus_gpa": 49.609, "electronic_dielectric_constant": 2.524, "hse06_gap_between_levels_at_gamma_ev": 5.957, "failures": [], "structure_from_the_learned_potential": {"cubic_cell_side_angstrom": 10.526, "positions_angstrom": {"Al": [[6.709, 2.14, 5.268], [9.601, 2.18, 1.494], [2.856, 5.509, 2.37], [10.12, 7.415, 10.407], [7.898, 3.971, 7.108], [7.272, 0.259, 2.656], [1.661, 3.539, 0.784], [4.303, 5.308, 10.132], [1.356, 9.856, 3.712], [2.933, 9.173, 5.994], [10.197, 2.162, 9.024], [9.449, 0.173, 4.678], [4.958, 10.137, 0.873], [4.338, 0.806, 3.743], [8.324, 4.019, 3.696], [4.096, 7.493, 8.199], [1.286, 8.546, 8.705], [5.829, 9.547, 5.611], [8.695, 0.022, 10.356], [1.54, 0.293, 0.415], [9.763, 8.995, 2.051], [2.145, 4.492, 5.63]], "O": [[5.532, 0.454, 2.413], [2.883, 7.22, 2.046], [7.043, 3.948, 2.536], [9.319, 5.908, 10.089], [5.447, 0.713, 5.164], [10.324, 7.629, 8.521], [7.18, 9.798, 9.868], [7.403, 1.909, 6.923], [5.5, 3.326, 4.739], [0.966, 2.45, 2.102], [5.009, 1.056, 10.397], [4.307, 3.488, 9.215], [6.907, 9.951, 7.192], [9.582, 9.092, 0.228], [9.454, 2.684, 3.256], [9.865, 7.516, 6.033], [3.65, 2.353, 3.258], [8.957, 3.481, 8.655], [4.352, 5.72, 8.264], [3.072, 4.627, 0.734], [7.972, 3.559, 5.328], [4.551, 8.605, 6.29], [5.378, 8.433, 8.782], [8.896, 0.803, 8.738], [7.893, 7.838, 8.039], [6.152, 4.09, 7.369], [3.459, 1.266, 8.295], [0.961, 3.46, 4.858], [9.189, 5.425, 3.348], [0.514, 3.744, 9.942], [2.091, 0.055, 6.514], [4.728, 4.873, 2.611], [10.126, 7.255, 1.72], [1.445, 10.28, 9.104], [5.471, 8.575, 1.483], [2.571, 8.168, 7.651], [9.331, 0.028, 6.368], [1.059, 5.021, 1.958], [7.874, 9.09, 2.306], [0.943, 9.961, 1.905], [0.881, 1.992, 7.835], [2.519, 1.921, 0.126], [6.257, 8.709, 4.147], [3.434, 3.853, 6.641], [10.022, 9.315, 3.774], [8.909, 3.559, 0.731], [8.35, 0.886, 1.4], [7.846, 0.861, 4.213], [3.204, 9.597, 0.595], [3.058, 4.772, 4.105], [0.851, 6.562, 3.876], [8.716, 5.537, 7.224], [3.72, 7.076, 10.08], [5.874, 5.262, 0.355], [10.406, 1.223, 0.086], [1.515, 5.986, 6.252], [1.599, 8.497, 5.076], [1.399, 7.879, 10.372], [6.753, 6.573, 2.54], [0.521, 0.944, 4.249], [3.098, 10.143, 4.052]], "Si": [[1.963, 0.833, 7.86], [9.473, 4.349, 9.997], [6.219, 5.163, 1.912], [9.17, 7.032, 7.433], [4.332, 3.724, 3.765], [0.516, 2.488, 3.71], [8.167, 0.565, 7.297], [6.836, 8.923, 8.578], [6.517, 8.158, 2.64], [2.878, 7.95, 0.634], [4.61, 4.204, 7.662], [3.9, 1.935, 9.691], [10.483, 5.988, 2.692], [0.771, 7.114, 5.379]]}}, "structure_relaxed_by_dft": {"cubic_cell_side_angstrom": 10.501, "positions_angstrom": {"Al": [[6.683, 2.119, 5.269], [9.59, 2.178, 1.486], [2.859, 5.502, 2.362], [10.097, 7.404, 10.38], [7.88, 3.948, 7.093], [7.258, 0.263, 2.65], [1.667, 3.545, 0.778], [4.293, 5.322, 10.087], [1.351, 9.816, 3.703], [2.935, 9.142, 5.949], [10.197, 2.163, 8.989], [9.432, 0.174, 4.666], [4.955, 10.121, 0.862], [4.325, 0.782, 3.749], [8.297, 3.985, 3.683], [4.106, 7.512, 8.099], [1.278, 8.536, 8.673], [5.827, 9.492, 5.617], [8.701, 0.042, 10.332], [1.547, 0.295, 0.409], [9.735, 8.971, 2.046], [2.119, 4.49, 5.632]], "O": [[5.518, 0.451, 2.418], [2.869, 7.217, 2.048], [7.013, 3.899, 2.526], [9.298, 5.901, 10.051], [5.428, 0.68, 5.173], [10.281, 7.633, 8.493], [7.171, 9.804, 9.859], [7.38, 1.896, 6.919], [5.472, 3.294, 4.738], [0.968, 2.452, 2.091], [5.023, 1.084, 10.389], [4.294, 3.511, 9.192], [6.903, 9.908, 7.175], [9.56, 9.075, 0.228], [9.434, 2.659, 3.251], [9.791, 7.513, 6.011], [3.616, 2.324, 3.266], [8.939, 3.465, 8.621], [4.367, 5.739, 8.216], [3.069, 4.635, 0.72], [7.949, 3.541, 5.316], [4.549, 8.52, 6.294], [5.327, 8.476, 8.792], [8.899, 0.802, 8.715], [7.83, 7.791, 8.054], [6.139, 4.071, 7.344], [3.484, 1.274, 8.278], [0.945, 3.458, 4.854], [9.154, 5.39, 3.32], [0.516, 3.732, 9.909], [2.143, 0.074, 6.477], [4.708, 4.846, 2.608], [10.102, 7.236, 1.713], [1.456, 10.267, 9.071], [5.46, 8.554, 1.476], [2.548, 8.156, 7.608], [9.323, 0.024, 6.354], [1.062, 5.004, 1.953], [7.854, 9.064, 2.311], [0.946, 9.943, 1.899], [0.907, 2.002, 7.799], [2.518, 1.93, 0.124], [6.237, 8.654, 4.153], [3.41, 3.85, 6.63], [9.993, 9.292, 3.763], [8.892, 3.556, 0.729], [8.343, 0.884, 1.407], [7.818, 0.855, 4.217], [3.199, 9.594, 0.591], [3.036, 4.761, 4.103], [0.83, 6.544, 3.877], [8.688, 5.516, 7.205], [3.714, 7.067, 10.045], [5.863, 5.243, 0.344], [10.387, 1.221, 0.079], [1.467, 5.972, 6.26], [1.565, 8.481, 5.077], [1.394, 7.872, 10.338], [6.735, 6.535, 2.538], [0.539, 0.934, 4.242], [3.105, 10.069, 4.057]], "Si": [[1.99, 0.84, 7.828], [9.449, 4.341, 9.962], [6.201, 5.126, 1.902], [9.12, 7.018, 7.424], [4.302, 3.702, 3.766], [0.525, 2.478, 3.701], [8.156, 0.556, 7.284], [6.805, 8.913, 8.586], [6.5, 8.123, 2.637], [2.876, 7.94, 0.625], [4.599, 4.21, 7.635], [3.909, 1.954, 9.675], [10.455, 5.967, 2.682], [0.732, 7.101, 5.378]]}}, "run_times": ["melt and quench on the learned potential PET-MAD-S 1.6, 3 runs (97 atoms): 4,345 to 4,483 s each on 4 vCPUs (Intel Xeon).", "r²SCAN+rVV10 relaxation in VASP, 6 runs (97 to 102 atoms): 264 to 359 s each on 16 vCPUs (AMD EPYC, Intel Xeon).", "r²SCAN response to a field in VASP, 4 runs (97 to 102 atoms): 724 to 1,826 s each on 16 vCPUs (AMD EPYC, Intel Xeon).", "r²SCAN response to a field in VASP (again, by damped steps, as the Born charges had missed their sum rule) (97 atoms): 860 s on 16 vCPUs (AMD EPYC).", "r²SCAN+rVV10 force constants in VASP, 4 runs (97 to 102 atoms): 426 to 778 s each on 16 vCPUs (AMD EPYC).", "r²SCAN+rVV10 elastic constants in VASP, 6 runs (97 to 102 atoms): 532 to 1,011 s each on 16 vCPUs (AMD EPYC, Intel Xeon).", "HSE06 levels in VASP, 4 runs (97 to 102 atoms): 115 to 125 s each on 16 vCPUs (AMD EPYC, Intel Xeon).", "r²SCAN optical spectrum in VASP, 4 runs (97 to 102 atoms): 314 to 638 s each on 16 vCPUs (AMD EPYC, Intel Xeon).", "melt and quench on the learned potential PET-MAD-S 1.6 (with VASP's single points, to correct its pressure), 3 runs (102 atoms): 2,758 to 7,194 s each on 4 vCPUs (AMD EPYC, Intel Xeon)."]}